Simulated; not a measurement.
{"formula": "Mg8NiGa2", "space_group": "C2/m", "property": "plasma frequency and Fermi velocity", "method": {"name": "r²SCAN", "program": "The DFT code and BoltzTraP2 26.3.1", "known_error": "In our tests on 28 metals, its plasma frequencies missed the measured ones by 13% in the median and were mostly too high, most of all in the magnets Fe and FeSn, at 1.7 and 2.6 times the measured."}, "notes": ["BoltzTraP2 interpolated the bands from 2071 irreducible k-points. The sums over the Fermi surface are at 300 K, without spin–orbit coupling. The plasma frequency is Drude's, unscreened. All electrons are taken to have one mean free path λ, which isn't calculated. Correlations that make electrons heavier are left out."], "values": {"plasma_frequency_eV": 4.89, "rms_fermi_velocity_1e5_m_per_s": 7.41, "resistivity_times_mean_free_path_1e-16_ohm_m2": 16.3, "lowest_plasma_frequency_eV": 4.45, "highest_plasma_frequency_eV": 5.3, "resistivity_times_mean_free_path_along_best_axis_1e-16_ohm_m2": 14.3, "resistivity_times_mean_free_path_along_worst_axis_1e-16_ohm_m2": 18.7}, "structure": {"cell": {"a": 15.396, "b": 4.572, "c": 6.577, "beta": 113.43}, "sites": [["Mg", "4i", 0.0993, 0, 0.4243], ["Mg", "4i", 0.1566, 0, 0.9289], ["Mg", "4i", 0.3112, 0, 0.7379], ["Mg", "4i", 0.4808, 0, 0.2074], ["Ni", "2a", 0, 0, 0], ["Ga", "4i", 0.3211, 0, 0.3213]], "relaxed_in": "r²SCAN", "starting_structure": "a calculated one from the Alexandria database"}, "ground_state": {"method": "r²SCAN", "program": "dft", "energy_above_hull_meV_per_atom": 58, "magnetic_order": "none"}, "notes_on_the_results": {"notes": ["The plasma frequency is 5.30 eV at 9° from a, 4.88 along b and 4.45 at 9° from the normal to the ab plane, with a root mean square of 4.89. On their own k-mesh, these sums have 0.32 states per eV and atom at the Fermi level.", "The resistivity times λ is 14.3 × 10⁻¹⁶ Ω m² at 9° from a, 16.3 along b and 18.7 at 9° from the normal to the ab plane, with a harmonic mean of 16.3."]}, "run_times": {"this_property": ["r²SCAN single point with band energies, 7 runs (11 atoms, 243 k-points): from 9 s (bands at 320 k-points) to 46 s (bands at 2,071 k-points) on 16 vCPUs (AMD EPYC), summing to 2.2 min.", "BoltzTraP2, band interpolation and Boltzmann transport, 4 runs (11 atoms, 6 bands): from 8 s (102 irreducible k-points) to 25 s (2,071 irreducible k-points) on 4 vCPUs (AMD EPYC), summing to 52 s.", "Together these used 39 vCPU-minutes."]}}